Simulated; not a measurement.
{"formula": "LaCuO3", "space_group": "Pnma", "property": "magnetic ground state among collinear orders", "method": {"name": "r²SCAN", "program": "dft", "known_error": "On insulators without a U in our tests, it told rightly whether a magnet has a net moment or is an antiferromagnet in 124 of 135, missed measured ordered moments by 0.4 μB on average, and gave an order to 9 of 22 that really have none. Its competing phases and elements may have used one too. Put on one zero, their energies agreed within 0.13 meV per atom in nine of ten, but about one magnetic run in fifty ended in another state."}, "notes": ["The moments are spins alone, and a site's is that within a sphere whose radius is about 0.4 of its atom's shortest bond.", "The measured crystal that matches it was made under high pressure, and may be only metastable at normal pressure."], "caution": "Some of these results are doubtful; see the notes after them.", "structure": {"cell": {"a": 5.426, "b": 7.676, "c": 5.514}, "sites": [["La", "4c", 0.0045, 0.25, 0.4967], ["Cu", "4a", 0, 0, 0], ["O", "4c", 0.4988, 0.25, 0.5623], ["O", "8d", 0.2451, 0.5335, 0.7452]], "relaxed_in": "r²SCAN", "starting_structure": "a calculated one from the Alexandria database"}, "values": {"magnetic_order": "antiferromagnetic", "kind_of_order_is_decided_in_this_method": true, "net_moment_μB_per_formula_unit": 0.0, "site_moments_μB": {"Cu": [0.71, -0.71]}, "list_of_orders": [{"order": "the ground state's order (spins opposed in all of the Cu–Cu pairs at 3.84 Å and all at 3.86 Å)", "energy_meV_per_magnetic_atom": -81}, {"order": "spins opposed in half of the Cu–Cu pairs at 3.84 Å and all at 3.86 Å", "energy_meV_per_magnetic_atom": -33}, {"order": "spins opposed in all of the Cu–Cu pairs at 3.84 Å and half at 3.86 Å (0.3 μB on Cu)", "energy_meV_per_magnetic_atom": -6.8}, {"order": "spins opposed in none of the Cu–Cu pairs at 3.84 Å and all at 3.86 Å (0.3 μB on Cu)", "energy_meV_per_magnetic_atom": -1.6}, {"order": "no moments", "energy_meV_per_magnetic_atom": 0}]}, "ground_state": {"method": "r²SCAN", "program": "dft", "energy_above_hull_meV_per_atom": 0}, "notes_on_the_results": {"notes": ["By their coarse meshes of k-points, the list's energies can be several meV off.", "Spins are opposed in all of the Cu–Cu pairs at 3.84 Å and in all at 3.87 Å. The spins form alternating (011) layers, 2.2 Å apart. The pairs that O bridges at over 140° are Cu–O–Cu at 3.84 Å (160°) and 3.87 Å (165°), all opposed.", "This is the lowest state found from 20 collinear starts. The list's distances and energies, per Cu, are from rougher runs with fewer k-points, on the structure relaxed from parallel spins. With the two compared states relaxed and with the full k-points, this state lies 89 meV per Cu below the state without moments. In the list, the states at −33, −6.8, −1.6 and 0 are metals.", "Without a U, the gap in r²SCAN of a compound with moments on an open d shell can be several times too narrow."]}}